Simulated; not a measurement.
{"formula": "K2Pd(SCN)4", "space_group": "P2_1/c", "property": "spin–orbit splittings at the band edges", "method": {"name": "r²SCAN with spin–orbit coupling", "program": "dft", "known_error": "In our tests on 11 semiconductors with no atom heavier than tellurium, r²SCAN's split-off energies were typically 5% under the measured ones (in Carrier and Wei, arXiv:cond-mat/0403409), while its gaps are usually too narrow, and its spin splittings have had only one test against measurement (Sakano et al., arXiv:1205.3005)."}, "notes": ["The bands, and so the gap, were made self-consistent with spin–orbit coupling, with no atom moved.", "The crystal has an inversion, which with time reversal keeps every level twofold, so no band's spins are split.", "Coordinates of k are in the reciprocal axes of the conventional cell.", "The remaining notes are on the crystal's structure and ground state.", "The gap in r²SCAN is typically 20 to 30% too narrow, by our tests."], "values": {"r²SCAN_gap_without_the_coupling_eV": 1.87, "r²SCAN_gap_with_the_coupling_eV": 1.86, "valence_top_at": "near k = (0.04, 0, 0.42)", "conduction_bottom_at": "zone-boundary point k = (0.5, 0, 0)", "valence_spin_splitting_meV": 0, "valence_spin_splitting_coefficient_α_eV_Å": 0, "conduction_spin_splitting_meV": 0, "conduction_spin_splitting_coefficient_α_eV_Å": 0}, "structure": {"cell": {"a": 4.273, "b": 12.986, "c": 11.125, "beta": 98.12}, "sites": [["K", "4e", 0.2802, 0.1426, 0.47], ["Pd", "2a", 0, 0, 0], ["C", "4e", 0.0332, 0.5746, 0.7763], ["C", "4e", 0.2297, 0.655, 0.2951], ["N", "4e", 0.1913, 0.5648, 0.8706], ["N", "4e", 0.2947, 0.6544, 0.1966], ["S", "4e", 0.1383, 0.6627, 0.4346], ["S", "4e", 0.2154, 0.0933, 0.8496]], "relaxed_in": "r²SCAN", "starting_structure": "a measured one from the Crystallography Open Database"}, "ground_state": {"method": "r²SCAN", "program": "dft", "energy_above_hull_meV_per_atom": 201, "magnetic_order": "none"}, "notes_on_the_results": {"notes": ["Without the coupling, neither edge is a threefold level that lies clear of the other bands, so no split-off energy is given."]}, "run_times": {"this_property": ["r²SCAN+SOC single point with band energies (30 atoms, 20 k-points, with a search for the band edges over many further k-points): 19 s on 16 vCPUs (AMD EPYC)."]}}